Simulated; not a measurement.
{"material": "Zr3Al", "structure_type": "L12", "space_group": "Pm-3m (221)", "method": "Plane-wave PAW DFT, on a perfect, fully ordered crystal. r²SCAN, PBEsol and RPBE each relaxed it at 0 K within its space group, and searched its primitive cell for a lower electronic or magnetic state. Each keeps its own lattice. The main method is r²SCAN, whose lattice and moments any further method takes, with no such search. Spin–orbit coupling is left out unless it's named. Each film or square line is a flawless single crystal at 295 K, with the bulk's bands, and with walls that are assumed to scatter every electron diffusely. Grain boundaries, liners, surface states and confinement are left out, so the narrowest widths only show that model's limit. It's solved in the relaxation-time approximation, in which each state takes the transport time of the nearest patch of the Fermi surface in the bulk's full Boltzmann solution for scattering by phonons. A mean is over 192 evenly spread orientations, as for long grains in series.", "lab_check": "This model passed its lab check on elemental metals' films. With diffuse faces the main method differed from 16 measured rises in resistivity of thin single-crystal films, of 6 elemental metals and nearly all from one laboratory, by 39% on average (12 too low), where our limit for passing is 50%, and gave about half of the one magnet's. It differed from 12 less certain values by a factor of 1.5 on average. An earlier study of this model missed a stricter limit on more films. Lines are unchecked. No compound has a firm check.", "conventional_cell_by_method": {"r²SCAN": {"a_A": 4.3774}, "PBEsol": {"a_A": 4.3292}, "RPBE": {"a_A": 4.4136}}, "primitive_cell_in_r²SCAN": {"vectors_A": [[4.3774, 0.0, 0.0], [0.0, 4.3774, 0.0], [0.0, 0.0, 4.3774]], "fractional_sites": [["Zr", 0.0, 0.5, 0.5], ["Zr", 0.5, 0.5, 0.0], ["Zr", 0.5, 0.0, 0.5], ["Al", 0.0, 0.0, 0.0]]}, "largest_difference_from_a_fuller_solution_on_the_Cartesian_axes_at_5_to_20_nm_percent": {"r²SCAN": 0.5, "PBEsol": 0.3, "RPBE": 0.5, "r²SCAN with spin–orbit coupling": 0.6}, "widths_nm": [2, 3, 4, 5, 7, 10, 15, 20, 30, 50], "mean_resistivity_uohm_cm": {"r²SCAN": {"bulk": 35.9, "film": [70.3, 59.2, 53.4, 49.8, 45.7, 42.5, 40.2, 39.0, 37.9, 37.1], "line": [107.0, 83.2, 71.0, 63.7, 55.4, 49.1, 44.4, 42.1, 39.9, 38.3]}, "PBEsol": {"bulk": 31.0, "film": [64.5, 53.9, 48.3, 44.8, 40.8, 37.7, 35.3, 34.2, 33.1, 32.2], "line": [101.0, 77.6, 65.8, 58.6, 50.4, 44.2, 39.5, 37.3, 35.1, 33.4]}, "RPBE": {"bulk": 34.7, "film": [69.8, 58.6, 52.7, 49.1, 44.8, 41.6, 39.1, 37.9, 36.8, 35.9], "line": [108.0, 83.3, 70.8, 63.3, 54.8, 48.4, 43.5, 41.2, 38.9, 37.2]}, "r²SCAN with spin–orbit coupling": {"bulk": 36.1, "film": [70.4, 59.4, 53.6, 50.0, 45.9, 42.7, 40.4, 39.2, 38.1, 37.3], "line": [107.0, 83.3, 71.2, 63.9, 55.5, 49.3, 44.6, 42.3, 40.1, 38.5]}}, "least_and_most_of_the_orientations_tried_in_r²SCAN_uohm_cm": {"film": {"5 nm": [47.8, 52.2], "10 nm": [41.8, 43.5], "20 nm": [38.7, 39.4]}, "line": {"5 nm": [60.7, 67.1], "10 nm": [48.1, 50.7], "20 nm": [41.7, 42.9]}}, "by_top_face_in_r²SCAN_uohm_cm": {"(001), with the current along [100]": {"film": {"5 nm": 49.9, "10 nm": 42.7, "20 nm": 39.1}, "line": {"5 nm": 66.3, "10 nm": 50.0, "20 nm": 42.4}}, "(001), with the current at right angles to [100]": {"film": {"5 nm": 49.9, "10 nm": 42.7, "20 nm": 39.1}, "line": {"5 nm": 66.3, "10 nm": 50.0, "20 nm": 42.4}}, "(110), with the current along [001]": {"film": {"5 nm": 52.2, "10 nm": 43.5, "20 nm": 39.4}, "line": {"5 nm": 67.1, "10 nm": 50.7, "20 nm": 42.9}}, "(110), with the current at right angles to [001]": {"film": {"5 nm": 48.4, "10 nm": 41.9, "20 nm": 38.7}, "line": {"5 nm": 60.8, "10 nm": 48.2, "20 nm": 41.8}}, "(111), with the current along [10-1]": {"film": {"5 nm": 47.8, "10 nm": 41.8, "20 nm": 38.7}, "line": {"5 nm": 60.7, "10 nm": 48.1, "20 nm": 41.7}}, "(111), with the current at right angles to [10-1]": {"film": {"5 nm": 47.8, "10 nm": 41.8, "20 nm": 38.7}, "line": {"5 nm": 63.9, "10 nm": 49.0, "20 nm": 42.1}}}, "mean_resistivity_of_a_10_nm_line": {"range_across_methods_as_percent_of_their_mean": 11.0, "over_copper's_in_the_same_functional": {"r²SCAN": 6.05, "PBEsol": 5.51, "RPBE": 5.57, "r²SCAN with spin–orbit coupling": 6.07}}, "mean_resistivity_of_a_5_nm_line": {"range_across_methods_as_percent_of_their_mean": 8.5, "over_copper's_in_the_same_functional": {"r²SCAN": 4.39, "PBEsol": 4.08, "RPBE": 4.11, "r²SCAN with spin–orbit coupling": 4.4}}, "run_times": ["r²SCAN relaxation of the crystal, with a search for lower electronic states, in the DFT code (4 atoms): 27 s on 16 vCPUs (AMD EPYC).", "PBEsol relaxation of the crystal, with a search for lower electronic states, in the DFT code (4 atoms): 21 s on 32 vCPUs (AMD EPYC).", "RPBE relaxation of the crystal, with a search for lower electronic states, in the DFT code (4 atoms): 28 s on 32 vCPUs (AMD EPYC).", "r²SCAN phonons and phonon-limited resistivity, in the DFT code (4 atoms): 155 s on 32 vCPUs (AMD EPYC).", "PBEsol phonons and phonon-limited resistivity, in the DFT code (4 atoms): 134 s on 32 vCPUs (AMD EPYC).", "RPBE phonons and phonon-limited resistivity, in the DFT code (4 atoms): 100 s on 32 vCPUs (AMD EPYC).", "r²SCAN with spin–orbit coupling phonons and phonon-limited resistivity, in the DFT code (4 atoms): 645 s on 32 vCPUs (AMD EPYC)."]}